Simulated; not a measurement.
{"formula": "Mg5GeBr12", "space_group": "C2/m", "property": "electric field gradients and quadrupole couplings", "method": {"name": "r²SCAN+rVV10", "program": "dft", "known_error": "In our tests on 74 crystals, 83 quadrupole couplings of various elements lay typically 10% from the measured ones, and within 25% four times in five, though small ones can be far off."}, "notes": ["The gradients are for atoms at rest. Vzz is the tensor's principal value of largest size. A coupling is the size of eQVzz/h, for the isotope's tabulated quadrupole moment Q (Stone, IAEA, INDC(NDS)-0833, 2021). A site's number counts its element's sites in the structure's order.", "The remaining notes are on the crystal's structure and ground state.", "The gap of a halide in r²SCAN+rVV10 is typically 25 to 35% too narrow, by our tests."], "structure": {"cell": {"a": 6.69, "b": 11.588, "c": 12.74, "beta": 100.08}, "sites": [["Mg", "2a", 0, 0, 0], ["Mg", "4g", 0, 0.3335, 0], ["Mg", "4h", 0, 0.1667, 0.5], ["Ge", "2d", 0, 0.5, 0.5], ["Br", "4i", 0.193, 0, 0.6227], ["Br", "4i", 0.3731, 0, 0.119], ["Br", "8j", 0.1273, 0.1666, 0.8817], ["Br", "8j", 0.2148, 0.3261, 0.6227]], "relaxed_in": "r²SCAN+rVV10", "starting_structure": "a calculated one from the Alexandria database"}, "values": {"sites": {"Mg1": {"Vzz_1e21_V_per_m2": 0.169, "asymmetry": 0.22, "isotope": "25Mg", "quadrupole_coupling_size_MHz": 0.812, "highest_NQR_line_MHz": 0.241}, "Mg2": {"Vzz_1e21_V_per_m2": 0.167, "asymmetry": 0.13, "isotope": "25Mg", "quadrupole_coupling_size_MHz": 0.804, "highest_NQR_line_MHz": 0.24}, "Mg3": {"Vzz_1e21_V_per_m2": 0.021, "asymmetry": 0.0, "isotope": "25Mg", "quadrupole_coupling_size_MHz": 0.102, "highest_NQR_line_MHz": 0.03}, "Ge": {"Vzz_1e21_V_per_m2": 0.54, "asymmetry": 0.0, "isotope": "73Ge", "quadrupole_coupling_size_MHz": 2.54, "highest_NQR_line_MHz": 0.424}, "Br1": {"Vzz_1e21_V_per_m2": 5.44, "asymmetry": 0.75, "Vzz_axis": "towards a neighbouring Ge", "isotope": "79Br", "quadrupole_coupling_size_MHz": 40.6, "highest_NQR_line_MHz": 22.1}, "Br2": {"Vzz_1e21_V_per_m2": -4.03, "asymmetry": 0.0, "Vzz_axis": "at 55° to its shortest bond (to Mg)", "isotope": "79Br", "quadrupole_coupling_size_MHz": 30.1, "highest_NQR_line_MHz": 15.1}, "Br3": {"Vzz_1e21_V_per_m2": -4.34, "asymmetry": 0.0, "Vzz_axis": "at 56° to its shortest bond (to Mg)", "isotope": "79Br", "quadrupole_coupling_size_MHz": 32.4, "highest_NQR_line_MHz": 16.2}, "Br4": {"Vzz_1e21_V_per_m2": 5.44, "asymmetry": 0.75, "Vzz_axis": "towards a neighbouring Ge", "isotope": "79Br", "quadrupole_coupling_size_MHz": 40.6, "highest_NQR_line_MHz": 22.1}}}, "ground_state": {"method": "r²SCAN+rVV10", "program": "dft", "energy_above_hull_meV_per_atom": 6, "magnetic_order": "none"}, "notes_on_the_results": {"notes": ["By Löwdin's projections, Br1's p orbital along the axis of Vzz holds 1.76 electrons, and the two across it 1.89 each on average; Br3's p orbital along the axis of Vzz holds 1.92 electrons, and the two across it 1.89 each on average; Br4's p orbital along the axis of Vzz holds 1.76 electrons, and the two across it 1.89 each on average. These counts move charge from anions to cations, so they compare only between sites with like neighbours, and to about 0.03 electron. In our tests an imbalance of under 0.2 electron followed the gradient poorly."]}, "run_times": {"this_property": ["r²SCAN+rVV10 single point with electric field gradients (18 atoms, 105 k-points): 11 s on 16 vCPUs (Intel Xeon).", "r²SCAN+rVV10 single point (18 atoms, 105 k-points): 31 s on 16 vCPUs (Intel Xeon).", "Together these used 11 vCPU-minutes."]}}